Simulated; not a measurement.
{"formula": "Cu4Au3Ge", "space_group": "P4/mmm", "property": "orbital make-up of the electronic states", "method": {"name": "r²SCAN, with Löwdin's projections of the states", "program": "our DFT code", "known_error": "In our tests on 61 crystals, our DFT code and VASP agreed within 0.05 eV on a centre and 1 point on a share nine times in ten, but another choice of orbitals often changes a share by 10 to 60% of itself, and typically moves a centre by 0.1 eV, or by 0.3 for an early metal's d and 0.7 for a metal's p."}, "notes": ["Our DFT code projects the states on free atoms' orbitals, made orthogonal by Löwdin's method, and our own script averages over energy, so counts and shares are approximate.", "A shell's centre is the mean energy of the middle 80% of its filled states, over all its element's atoms, and its marks are the means around their 10% and 90% points. Its count includes its share of the bonds, so a formally empty shell has one too.", "Energies are from the Fermi level, and states are counted down to −12 eV, or −17 for Ge 4s and Ge 4p. A shell may have gaps between its marks, so its centre is a mean and needn't be a level. Weight in a distant band can pull a mark far out, and the centre too.", "Densities of states are of both spins, and are converged to about 5%, except beside narrow peaks and in dips. Those at the Fermi level are averaged over about 0.1 eV, so beside a steep edge they take in its tail.", "These states are calculated without spin–orbit coupling, which would split Au 5d."], "caution": "Some of these results are doubtful; see the notes after them.", "values": {"filled_shells": {"Cu 3d": {"electrons_per_atom": 9.8, "centre_eV": -2.83, "lower_mark_eV": -4.8, "upper_mark_eV": -1.8}, "Au 5d": {"electrons_per_atom": 9.7, "centre_eV": -4.82, "lower_mark_eV": -6.4, "upper_mark_eV": -2.4}, "Ge 4s": {"electrons_per_atom": 1.7, "centre_eV": -8.5, "lower_mark_eV": -11.8, "upper_mark_eV": -1.3}, "Ge 4p": {"electrons_per_atom": 3.0, "centre_eV": -4.45, "lower_mark_eV": -8.1, "upper_mark_eV": -0.8}}, "states_at_the_fermi_level_per_eV_per_atom": 0.29, "mean_states_per_eV_per_atom_in_ranges_from_the_fermi_level": {"−1.5 to 0 eV": 0.35, "−0.3 to 0 eV": 0.3, "0 to 0.3 eV": 0.27, "0 to 1.5 eV": 0.26}, "shares_at_the_fermi_level_percent": {"Cu 3d": 18, "Ge 4p": 15, "Au 5d": 10, "Ge 4s": 4, "the rest": 53}, "states_at_the_fermi_level_per_eV_per_atom_of_its_element": {"Cu 3d": 0.1, "Au 5d": 0.076, "Ge 4s": 0.096, "Ge 4p": 0.35}}, "structure": {"cell": {"a": 3.202, "c": 11.239}, "sites": [["Cu", "2g", 0, 0, 0.1274], ["Cu", "2g", 0, 0, 0.3841], ["Au", "1c", 0.5, 0.5, 0], ["Au", "2h", 0.5, 0.5, 0.2539], ["Ge", "1d", 0.5, 0.5, 0.5]], "relaxed_in": "r²SCAN", "starting_structure": "a calculated one from the Alexandria database"}, "ground_state": {"method": "r²SCAN", "program": "our DFT code", "energy_above_hull_meV_per_atom": 57, "magnetic_order": "none"}, "notes_on_the_results": {"notes": ["Within 1.5 eV of the Fermi level the density of states, per eV and atom and averaged over about 0.1 eV, is highest (0.57) at the lower end of that range. Within 1.5 eV of the Fermi level it is lowest (0.22) at the upper end of that range.", "The rest of the states lies in shells that aren't named, such as most elements' outer s, or in no orbital, as between the atoms. At the Fermi level it is so large that the named shells are a poor description. Most metals' empty p shells aren't projected on, so their neighbours' counts and shares take in part of that weight."]}, "run_times": {"this_property": ["Our DFT code, r²SCAN single point with density of states (8 atoms, 484 k-points, 2,400-point k-mesh for the density of states): 39 s on 4 vCPUs (AMD EPYC)."]}}